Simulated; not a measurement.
{"step": "CH3C(O)2CHC(CH2)O* → CH3C(O)2CC(CH2)O* + H*", "face": "Rh(211)", "about": "Part of a network of reactions for the thermal atomic layer deposition of Rh on itself. The slab was cut from the crystal at rev-vdW-DF2's lattice (a = 3.811 Å), and is 8.4 Å thick, with its lowest 50% of atoms held. It has (111) terraces three atoms wide, between (100) steps. In rev-vdW-DF2's tests of this slab with Cl, CO and an adatom, a finer k-mesh than the energies' moved an energy of adsorption by up to 0.02 eV (1.3%), a wider cell (where the site was the same) by 0.006 eV (0.4%), and more held layers by 0.03 eV (1.7%), where the percentages are of those energies' mean size. The clean slab has no moment in rev-vdW-DF2, but r²SCAN+rVV10 has a magnetic state that is 2 meV an atom lower, which isn't used.", "method": "Plane-wave PAW DFT in our DFT code. rev-vdW-DF2 made the structures and vibrations, from starts that learned potentials proposed, and r²SCAN+rVV10, optB88-vdW and RPBE are single points on those structures. optB88-vdW is close kin to rev-vdW-DF2, so their agreement shows little, and RPBE has no dispersion, so it binds large fragments too weakly. A star marks what is adsorbed. Each fragment is alone in its cell on a clean face, where a film that grows is crowded and rough. Energies are electronic, with no zero-point energy unless they say so. The slab is Rh72, with its lowest 36 atoms held, in a cell of 1.07 nm² by 25 Å, with a dipole correction. Its k-mesh is 2×2 shifted for structures and 3×3 for energies, which are extrapolated from a Gaussian smearing of 0.2 eV. Each energy had a search for lower electronic states. rev-vdW-DF2's also tested for a magnet, and the other methods have spin only where it found one. Wavenumbers are with the slab held still, so by the reduced mass the stretch of a bond to one of its atoms is too low, by up to about half where that atom is much the lighter. Reactants and products are each at their lowest found, and apart, from runs that aren't among those timed here. Atoms count as bonded within 1.22 times the sum of their covalent radii plus 0.1 Å, and hollows of different stacking aren't told apart.", "search": "The learned potential PET-MAD began 18 scans and 40 guesses with the bonds half made, and refined the lowest, which it also tried at 24 other places. Another learned potential climbed from 32 copies of the lowest tops. DFT tried 1 of the lowest paths, and a lower one may exist. Moves between sites and conformers are taken to be faster than the step. One calculator jumped between all these structures, which is the likely cause of any warning on its trajectory's energy.", "known_errors": ["Against 15 barriers of small molecules on Ru, Rh, Ir and NiAl, derived from measurements (three are those of functionals that match molecular beams, one of them RPBE), the mean absolute error was 0.41 eV (46% of the mean size) in rev-vdW-DF2, 0.50 (55%) in r²SCAN+rVV10, 0.35 (39%) in optB88-vdW and 0.16 (18%) in RPBE. On average rev-vdW-DF2 put the 7 from the gas 0.56 eV (77%) too low, the 5 splittings on the surface 0.29 eV (31%) too low and the 3 recombinations 0.28 eV (22%) too high. In rev-vdW-DF2, 29 differences between them of over 0.2 eV (0.87 on average) were 58% off, and 86% had the right sign. So rev-vdW-DF2 missed our pass mark (0.2 eV and 25%, with differences under 50% off and 85% right in sign). RPBE met it. Trends between faces are barely tested. No measured case had a halogen, a precursor or a large ligand, or was on Mo or a silicide.", "A random 162 steps were searched again on PET-MAD alone, about three times as hard and from another seed. In rev-vdW-DF2 its top was over 0.1 eV lower (about 14% of a typical barrier) in 24, and that much higher in 11. Only 10 of the lower ones were converged saddles that lead to the products, and those were at most 0.5 eV lower.", "As a test of the program alone, VASP made r²SCAN+rVV10 single points on the same structures for 1099 steps of smaller fragments without spin. Its barriers differed from our DFT code's by a mean 0.004 eV (0.6% of their mean size), and by at most 0.03."], "outcome": "The top is a saddle that was converged on DFT's forces, with a negative curvature along its mode. DFT relaxations from its two sides gave the structures before and after it. Those could stop at 0.05 eV/Å, so either may be a shelf and no true minimum.", "top_above_the_reactants_eV": {"rev-vdW-DF2": 0.77, "r²SCAN+rVV10": 0.86, "optB88-vdW": 0.82, "RPBE": 0.78, "range": "0.09 eV, 11% of their mean size (0.09 eV without RPBE)"}, "reaction_energy_eV": {"rev-vdW-DF2": 0.02, "r²SCAN+rVV10": 0.04, "optB88-vdW": 0.06, "RPBE": 0.01, "range": "0.05 eV, of values near zero (0.04 eV without RPBE)", "signs": "too near zero to tell"}, "rates": {"about": "By transition-state theory, at kT/h over the highest in free energy of the top and the two sides, with no tunnelling, diffusion or count of equivalent paths. Where two fragments meet, a constant is per site, and is to be multiplied by both coverages. The adsorbate's atoms vibrate harmonically on a rigid slab, with imaginary modes and those under 50 cm⁻¹ raised to that, which understates the entropy of what is loosely bound.", "°C": [200, 300, 400], "forward": {"rev-vdW-DF2_zero_point_change_to_the_top_eV": -0.17, "rev-vdW-DF2_prefactor_over_the_top_at_300_°C_per_s": "1.2e+13", "log10_rate_constant_per_s": {"rev-vdW-DF2": [6.6, 7.8, 8.7], "r²SCAN+rVV10": [5.6, 7.0, 8.0], "optB88-vdW": [6.1, 7.4, 8.3], "RPBE": [6.5, 7.7, 8.6], "range": [1.0, 0.8, 0.7], "range_without_RPBE": [1.0, 0.8, 0.7]}}, "backward": {"rev-vdW-DF2_zero_point_change_to_the_top_eV": -0.01, "rev-vdW-DF2_prefactor_over_the_top_at_300_°C_per_s": "6.7e+12", "log10_rate_constant_per_s": {"rev-vdW-DF2": [4.8, 6.3, 7.3], "r²SCAN+rVV10": [4.1, 5.7, 6.8], "optB88-vdW": [4.8, 6.2, 7.2], "RPBE": [4.7, 6.1, 7.1], "range": [0.7, 0.6, 0.5], "range_without_RPBE": [0.7, 0.6, 0.5]}}}, "in_rev-vdW-DF2": {"apart": {"CH3C(O)2CHC(CH2)O*": "C to 1 Rh (×2); O to 1 Rh; O to 2 Rh (×2)", "CH3C(O)2CC(CH2)O*": "C to 1 Rh; O to 1 Rh (×2); C to 2 Rh; O to 2 Rh", "H*": "H to 2 Rh"}, "along_the_path": {"before": {"eV_against_the_top_on_the_structures_mesh": -0.19, "parting_C6–H7_Å": 1.18, "bonded": "C to 1 Rh; O to 1 Rh (×2); C to 2 Rh; H to 1 Rh; O to 2 Rh"}, "top": {"eV_against_the_top_on_the_structures_mesh": 0.0, "parting_C6–H7_Å": 1.57, "bonded": "C to 1 Rh; O to 1 Rh (×2); C to 2 Rh; H to 1 Rh; O to 2 Rh"}, "after": {"eV_against_the_top_on_the_structures_mesh": -0.63, "parting_C6–H7_Å": 3.17, "bonded": "C to 1 Rh; O to 1 Rh (×2); C to 2 Rh; H to 3 Rh; O to 2 Rh"}}, "at_the_top": {"bonds_to_the_slab_Å": {"C1–Rh(s)": [2.15], "O5–Rh(s)": [2.07], "C6–Rh(s)": [2.08, 2.12], "H7–Rh(s)": [1.62], "O13–Rh(s)": [2.01], "O14–Rh(s)": [2.05, 2.1]}, "own_bonds_Å": {"C1–C4": 1.45, "C4–O5": 1.29, "C4–C6": 1.49, "C6–C8": 1.56, "C8–C9": 1.53, "C8–O13": 1.37, "C8–O14": 1.46}, "bader_charge_e": -1.34, "bader_charges_e": {"C1": -0.12, "C4": 0.72, "O5": -1.06, "C6": -0.2, "C8": 0.98, "C9": 0.03, "O13": -0.96, "O14": -0.89}, "work_function_eV": {"clean": 5.15, "with_it": 4.93}, "d_band_centre_of_the_bonded_atoms_when_clean_eV": -1.75, "largest_move_of_a_slab_atom_Å": 0.14, "wavenumbers_cm-1": "802i 122 142 182 209 219 261 263 300 321 357 380 399 462 525 550 585 603 645 661 707 732 836 906 938 943 1005 1035 1096 1106 1219 1311 1338 1381 1420 1426 1863 2953 2991 3029 3038 3074", "structure_Å": "C1 0.00 0.00 1.47; H2 0.88 -0.45 1.93; H3 -0.32 0.95 1.91; C4 -1.06 -0.96 1.24; O5 -0.80 -2.22 1.40; C6 -2.42 -0.54 0.80; H7 -3.29 -1.61 1.55; C8 -3.06 0.74 1.40; C9 -3.40 0.60 2.88; H10 -4.14 -0.20 3.04; H11 -3.81 1.55 3.24; H12 -2.49 0.36 3.45; O13 -2.25 1.84 1.23; O14 -4.32 1.01 0.71; Rh(s) 0.37 0.52 -0.59; Rh(s) -1.41 -3.67 0.06; Rh(s) -2.09 -0.30 -1.28; Rh(s) -3.59 -2.09 0.03; Rh(s) -1.74 2.28 -0.66; Rh(s) -4.18 1.44 -1.34; Rh(s) -5.65 -0.39 0.02"}}, "run_times": ["a search for a fragment's poses with the learned potential PET-MAD (86 atoms): 830 s on 16 vCPUs (Intel Xeon).", "a search for a step's saddles with the learned potential PET-MAD (86 atoms): 1,246 s on 16 vCPUs (AMD EPYC).", "rev-vdW-DF2 search for a saddle and its ends in our DFT code, with the learned potential PET-MAD choosing the steps (86 atoms): 498 s on 16 vCPUs (AMD EPYC).", "rev-vdW-DF2 relaxation of a slab in our DFT code (72 atoms): 34 s on 16 vCPUs (AMD EPYC).", "rev-vdW-DF2 single point on a slab in our DFT code, with a search for lower electronic states, 3 runs (72 to 86 atoms): 25 to 397 s each on 16 vCPUs (AMD EPYC).", "r²SCAN+rVV10 single point on a slab in our DFT code, with a search for lower electronic states, 2 runs (72 to 86 atoms): 122 to 166 s each on 16 vCPUs (AMD EPYC).", "optB88-vdW single point on a slab in our DFT code, with a search for lower electronic states, 2 runs (72 to 86 atoms): 38 to 99 s each on 16 vCPUs (AMD EPYC).", "RPBE single point on a slab in our DFT code, with a search for lower electronic states, 2 runs (72 to 86 atoms): 29 to 44 s each on 16 vCPUs (AMD EPYC).", "searches for saddles and their ends with a learned potential, and not DFT (86 atoms): 12 s on one shared H100.", "rev-vdW-DF2 force constants of an adsorbate by finite differences in our DFT code, 3 runs (86 atoms): 507 to 1,956 s each on 16 vCPUs (AMD EPYC, Intel Xeon)."]}